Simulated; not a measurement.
{"formula": "EuAuP", "space_group": "P6_3/mmc", "property": "magnetic ground state among collinear orders", "method": {"name": "r²SCAN", "program": "dft", "known_error": "On compounds whose moments are Eu's in our tests, it told rightly whether a magnet has a net moment or is an antiferromagnet in 40 of 65, gave a net moment to 25 of the 51 antiferromagnets, and gave moments to all 6 that have no magnetic order. Its competing phases and elements may have used one too. Put on one zero, their energies agreed within 0.13 meV per atom in nine of ten, but about one magnetic run in fifty ended in another state."}, "notes": ["The moments are spins alone, and a site's is that within a sphere whose radius is about 0.4 of its atom's shortest bond.", "The values with spin–orbit coupling rest on a further run, with no atom moved and the spins started along c. All the others leave it out.", "The polarisation is averaged over about 0.1 eV.", "Eu's filled 4f levels lie too high, and can add states of one spin at the Fermi level, so the polarisation may be far too large.", "r²SCAN puts Eu's filled 4f levels too high, which narrows the gap of a compound of divalent Eu or closes it, and its volume can be 5% too small.", "r²SCAN can choose the wrong magnetic order in a metal."], "caution": "Some of these results are doubtful; see the notes after them.", "values": {"magnetic_order": "ferromagnetic", "kind_of_order_is_decided_in_this_method": true, "net_moment_μB_per_formula_unit": 7.01, "magnetisation_T": 1.24, "site_moments_μB": {"Eu": 6.84, "P": -0.05}, "spin_polarisation_at_fermi_level_percent": 88, "with_spin_orbit": {"sizes_of_spin_moments_μB": {"Eu": 6.8}, "net_spin_moment_μB_per_formula_unit": 6.99}, "without_it_on_the_same_k_points": {"sizes_of_spin_moments_μB": {"Eu": 6.84}, "net_spin_moment_μB_per_formula_unit": 7.02}, "list_of_orders": [{"order": "parallel spins", "energy_meV_per_magnetic_atom": 0}, {"order": "spins opposed in half of the Eu–Eu pairs at 4.14 Å, none at 4.29 Å and none at 7.43 Å", "energy_meV_per_magnetic_atom": 13.3}, {"order": "spins opposed in none of the Eu–Eu pairs at 4.14 Å, 1/3 at 4.29 Å and 2/3 at 7.43 Å", "energy_meV_per_magnetic_atom": 15.3}, {"order": "spins opposed in none of the Eu–Eu pairs at 4.14 Å, 2/3 at 4.29 Å and 2/3 at 7.43 Å", "energy_meV_per_magnetic_atom": 23}, {"order": "spins opposed in all of the Eu–Eu pairs at 4.14 Å, 2/3 at 4.29 Å and 2/3 at 7.43 Å", "energy_meV_per_magnetic_atom": 24}]}, "structure": {"cell": {"a": 4.292, "c": 8.288}, "sites": [["Eu", "2a", 0, 0, 0], ["Au", "2c", "1/3", "2/3", 0.25], ["P", "2d", "1/3", "2/3", 0.75]], "relaxed_in": "r²SCAN", "starting_structure": "a measured one from the Crystallography Open Database"}, "ground_state": {"method": "r²SCAN", "program": "dft", "energy_above_hull_meV_per_atom": 0}, "notes_on_the_results": {"notes": ["By their coarse meshes of k-points, the list's energies can be several meV off.", "This is the lowest state found from eight collinear starts. The list's distances and energies, per Eu, are from rougher runs with fewer k-points, on the structure relaxed from parallel spins. With the two compared states relaxed and with the full k-points, the best other state of short period lies 22 meV per Eu higher. An order that turns over less often, as with two layers up and two down, lies closer to parallel spins, at +11.9 meV per Eu with the full k-points, but isn't counted as the best other state. The list leaves out further states, from +23 up.", "Spin–orbit coupling takes the ground state's density of states at the Fermi level from 0.23 to 0.55 per eV per atom. So large a change may come from a sharp peak, and is then unreliable."]}}